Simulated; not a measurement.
{"material": "P4₂/mnm IrO₂(110) on Im-3m Ta(100)", "family": "joints between two conductors", "design": {"substrate": "Ta", "film": "IrO2", "fit": 1}, "method": "One abrupt interface between two stoichiometric slabs in vacuum, at 0 K, with the film strained to the substrate. Indices are on the axes of each space group's standard setting. Each crystal was relaxed beforehand in r²SCAN+rVV10 in VASP. The learned potential PET-MAD ranked its faces and endings, and with D3 chose the arrangement, and but for magnetic metals and some other magnets set the film's thinning and inner displacements and each slab's far face, which DFT holds as they are. r²SCAN+rVV10 in our DFT code (PAW, 480 eV, dipole correction) relaxed up to 6 Å on each side of the interface, and the same atoms of each slab alone, for up to three pairs of endings. The values are those of the pair with the highest work of separation less the cost of its two cuts, which is the potential's less what the bare slabs gain in DFT.", "check_against_measurements": {"summary": "The works were compared with published values for 30 pairs. The 6 pairs of solid elements, whose values rest on estimated surface energies, were 0.27 J/m² off (root mean square), but the 24 of a metal on a carbide, nitride or boride, mostly measured as liquid drops and then raised by 28% (the median by which the solid metals' calculated surface energies exceed their liquids' measured surface tensions), were 1.3 J/m² too high on average, and their differences hardly beat predicting none (1.15 against 1.26 J/m²). The work functions of 41 faces, nearly all of elements, were 0.31 eV off, and 0.11 eV too low on average. Works between other compounds, and the distance, are unchecked. About a fifth of the library was added after this comparison: most of its magnets, ordered alloys and semimetals, every crystal of over 24 atoms, and those with Pr, Nd or a noble gas.", "properties": {"work of separation": {"bar": "missed, with an error in a change of 1.18 J/m², against a bar of 0.45 and 1.44 for predicting no change", "least_change_taken_as_resolved": "1.45 J/m²"}, "contact potential": {"bar": "missed, with an error in a change of 0.41 eV, against a bar of 0.30 and 0.82 for predicting no change", "least_change_taken_as_resolved": "0.45 eV"}}}, "warnings": ["Nothing tests how far the two crystals would react in time, or whether this interface could be grown. Other faces, endings or oxygen contents can give very different values."], "substrate": {"formula": "Ta", "space_group": "Im-3m", "lattice_lengths_A": [3.294, 3.294, 3.294], "face": "(100)", "cells_in_the_ending": 1, "outer_planes_before_relaxing": "Ta, Ta at 1.6 Å", "bare_work_function_eV": 3.97}, "film": {"formula": "IrO2", "space_group": "P4_2/mnm", "lattice_lengths_A": [4.47, 4.47, 3.159], "face": "(110)", "cells_in_the_ending": 1, "outer_planes_before_relaxing": "O, Ir₂O₂ at 1.2 Å, O at 2.4 Å", "on_the_relaxed_bare_face": "each element's outermost atom lies at a depth of 0.0 Å for O and 1.1 Å for Ir", "note": "The lattice lengths are the unstrained crystal's, and the bare levels the strained film's.", "bare_work_function_eV": 6.19}, "fit": "1 cell of IrO₂(110) on 2 of Ta(100), with [001] along [001], in 21.7 Å² and 38 atoms; the film is strained by +4.3% and +4.2% in the plane and −1.7% along its normal", "values": {"work_of_separation_J_per_m2": 6.09, "shortest_distance_across_A": 2.07, "contact_potential_eV": 2.21}, "standard_errors": {}, "definitions": {"work_of_separation_J_per_m2": "The energy to part the interface into two relaxed slabs, with the film still strained.", "shortest_distance_across_A": "The shortest distance between an atom of the substrate and one of the film.", "contact_potential_eV": "The film's work function less the substrate's, on the bare faces that join."}, "search": ["the learned potential PET-MAD, with D3's dispersion, relaxed 32 placings, and has a work of separation of 6.21 J/m² for this one", "IrO₂ ends, before relaxing and in one cell of its face, in O, Ir₂O₂ at 1.2 Å, O at 2.4 Å"], "other_endings": [], "bonding": "shortest distance across 2.07 Å (O–Ta, the film's atom first); contacts within 1.17 times their covalent radii and 0.7 Å of both atoms' shortest: O–Ta 32.3 per nm² at 2.07–2.73 Å, Ir–Ta 13.8 per nm² at 2.72–3.46 Å", "structure": {"cell_A": [[3.294, 0.0, 0.0], [0.0, 6.588, 0.0], [0.0, 0.0, 35.84]], "symbols": "Ta Ta Ta Ta Ta Ta Ta Ta Ta Ta Ta Ta Ta Ta O Ir Ir O O O O Ir Ir O O O O Ir Ir O O O O Ir Ir O O O", "substrate_atoms": 14, "positions_from_the_learned_potential_A": [[3.29, 6.59, 6.82], [1.64, 1.64, 8.26], [3.29, 6.59, 9.93], [1.65, 1.65, 11.61], [0.0, 0.01, 13.26], [1.64, 1.65, 14.92], [3.26, 0.09, 16.49], [3.29, 3.29, 6.82], [1.64, 4.94, 8.26], [3.29, 3.29, 9.93], [1.65, 4.94, 11.61], [0.0, 3.29, 13.25], [1.65, 4.95, 14.83], [3.25, 3.22, 16.49], [1.94, 1.66, 29.02], [1.94, 4.95, 27.83], [0.3, 1.65, 27.92], [0.3, 6.19, 27.96], [0.3, 3.71, 27.96], [1.94, 1.65, 26.7], [1.94, 4.94, 25.93], [1.94, 1.65, 24.77], [0.29, 4.94, 24.77], [0.29, 2.9, 24.77], [0.3, 0.4, 24.77], [1.94, 4.94, 23.59], [1.94, 1.65, 22.82], [1.96, 4.94, 21.67], [0.3, 1.65, 21.63], [0.3, 6.2, 21.63], [0.31, 3.69, 21.64], [1.93, 1.65, 20.43], [1.98, 4.94, 19.71], [1.87, 1.65, 18.42], [0.35, 4.95, 18.57], [0.26, 2.91, 18.53], [0.26, 0.4, 18.53], [2.02, 4.95, 17.21]], "relaxed_positions_A": [[3.29, 6.59, 6.82], [1.64, 1.64, 8.26], [3.29, 6.59, 9.93], [1.65, 1.65, 11.61], [0.01, 0.01, 13.26], [1.66, 1.65, 14.95], [3.28, 0.05, 16.52], [3.29, 3.29, 6.82], [1.64, 4.94, 8.26], [3.29, 3.29, 9.93], [1.65, 4.94, 11.61], [0.01, 3.29, 13.26], [1.66, 4.94, 14.84], [3.28, 3.25, 16.52], [1.95, 1.66, 29.01], [1.95, 4.95, 27.82], [0.31, 1.65, 27.91], [0.31, 6.19, 27.95], [0.31, 3.71, 27.95], [1.95, 1.65, 26.7], [1.95, 4.94, 25.92], [1.95, 1.65, 24.76], [0.31, 4.94, 24.76], [0.31, 2.9, 24.77], [0.31, 0.4, 24.77], [1.95, 4.94, 23.58], [1.95, 1.65, 22.81], [1.97, 4.94, 21.68], [0.31, 1.65, 21.63], [0.32, 6.19, 21.64], [0.32, 3.69, 21.64], [1.95, 1.65, 20.42], [2.0, 4.94, 19.73], [1.88, 1.65, 18.41], [0.36, 4.94, 18.62], [0.27, 2.9, 18.54], [0.27, 0.39, 18.54], [2.02, 4.94, 17.19]], "largest_force_eV_per_A": 0.052}, "run_times": ["structure search with the learned potential PET-MAD and D3 (38 atoms): 97 s on 16 vCPUs (Intel Xeon).", "r²SCAN+rVV10 relaxation of a slab in our DFT code, 3 runs (14 to 38 atoms): 29 to 173 s each on 16 vCPUs (AMD EPYC).", "r²SCAN+rVV10 single point of a slab in our DFT code, 3 runs (14 to 38 atoms): 11 to 63 s each on 16 vCPUs (AMD EPYC)."]}